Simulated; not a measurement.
{"fragment": "CH3C(CH2)OH", "formula": "C3H6O", "face": "MnP-type RhSi(011)", "about": "Part of a network of reactions for the thermal atomic layer deposition of RhSi on itself. The slab was cut from the crystal at rev-vdW-DF2's lattice (a = 5.570, b = 3.107, c = 6.393 Å), and is 7.0 Å thick, with its lowest 50% of atoms held and Si outermost. In rev-vdW-DF2 it had the lowest surface energy of 38 endings of 9 low-index faces that aren't polar, each in its smallest cell, at chemical potentials midway between those of the film's equilibria with its two neighbouring solids. In rev-vdW-DF2's tests of this slab with Cl, CO and an adatom, a finer k-mesh than the energies' moved an energy of adsorption by up to 0.02 eV (1.2%), and more held layers by 0.05 eV (3.8%), where the percentages are of those energies' mean size. The film is taken to be this form of the crystal, though it may grow in another, or be amorphous.", "method": "Plane-wave PAW DFT. rev-vdW-DF2 made the structures and vibrations, from starts that learned potentials proposed, and r²SCAN+rVV10, optB88-vdW and RPBE are single points on those structures. optB88-vdW is close kin to rev-vdW-DF2, so their agreement shows little, and RPBE has no dispersion, so it binds large fragments too weakly. A star marks what is adsorbed. Each fragment is alone in its cell on a clean face, where a film that grows is crowded and rough. Energies are electronic, with no zero-point energy unless they say so. The slab is Rh48Si48, with its lowest 48 atoms held, in a cell of 1.58 nm² by 25 Å, with a dipole correction. Its k-mesh is 2×2 shifted for structures and 2×2 shifted for energies, which are extrapolated from a Gaussian smearing of 0.2 eV. Each energy had a search for lower electronic states. rev-vdW-DF2's also tested for a magnet, and the other methods have spin only where it found one. Free molecules and solids were relaxed in rev-vdW-DF2 too, in cells and meshes of their own, and each method has one cutoff for them and the slab. Atoms count as bonded within 1.22 times the sum of their covalent radii plus 0.1 Å, and hollows of different stacking aren't told apart. Wavenumbers are with the slab held still, so by the reduced mass the stretch of a bond to one of its atoms is too low, by up to about half where that atom is much the lighter.", "search": "The learned potential PET-MAD relaxed 112 starts, which were made by docking it at random sites. It then tried 64 changes to the lowest. Another learned potential relaxed 144 more starts. DFT relaxed 5 of the proposed structures.", "known_errors": ["Against 9 binding energies of H, O and small molecules on Ru, Rh and Ir, derived from measurements, the mean absolute error was 0.33 eV (29% of the mean size) in rev-vdW-DF2, 0.49 (43%) in r²SCAN+rVV10, 0.33 (29%) in optB88-vdW and 0.29 (25%) in RPBE. In rev-vdW-DF2, all of them were too strong. RPBE's error is mostly that of NH₃ and two alkanes, which it binds too weakly or not at all. In rev-vdW-DF2, 7 differences between them of over 0.2 eV (0.61 on average) were 25% off, and 100% had the right sign. So rev-vdW-DF2 missed our pass mark (0.2 eV and 25%, with differences under 50% off and 85% right in sign). Trends between faces are barely tested. No measured case had a halogen, a precursor or a large ligand, or was on Mo or a compound.", "A random 75 early fragments were searched again, about three times as hard and from another seed. In rev-vdW-DF2 that found a state over 0.1 eV lower (3% of a mean formation energy) in 6 of them, by at most 0.8 eV. The larger ones among them had had about 50 to 65 starts on PET-MAD, where later ones have 112."], "adsorption_energy_eV": {"reaction": "CH3C(CH2)OH(g) → CH3C(CH2)OH*", "rev-vdW-DF2": -1.1, "r²SCAN+rVV10": -1.28, "optB88-vdW": -1.11, "RPBE": -0.26, "range": "1.02 eV, 109% of their mean size (0.18 eV without RPBE)", "signs": "agree"}, "formation_energy_eV": {"reaction": "3 CH4(g) + H2O(g) → CH3C(CH2)OH* + 4 H2(g)", "rev-vdW-DF2": 2.24, "r²SCAN+rVV10": 2.45, "optB88-vdW": 2.2, "RPBE": 3.46, "range": "1.26 eV, 49% of their mean size (0.25 eV without RPBE)", "signs": "agree"}, "desorption": {"about": "Whole, by detailed balance with an ideal gas, assuming that every collision sticks with no barrier, on 15 sites a nm². It may react sooner. The adsorbate's atoms vibrate harmonically on a rigid slab, with imaginary modes and those under 50 cm⁻¹ raised to that, which understates the entropy of what is loosely bound.", "°C": [200, 300, 400], "rev-vdW-DF2_zero_point_change_on_adsorbing_eV": -0.0, "free_energy_of_adsorption_at_10_Pa_eV": {"rev-vdW-DF2": [0.15, 0.41, 0.67], "r²SCAN+rVV10": [-0.02, 0.24, 0.49], "optB88-vdW": [0.14, 0.4, 0.66]}, "log10_rate_constant_per_s": {"rev-vdW-DF2": [5.6, 7.6, 8.9], "r²SCAN+rVV10": [3.8, 6.1, 7.6], "optB88-vdW": [5.6, 7.5, 8.9], "range": [1.8, 1.5, 1.3]}, "unbound_at_this_structure_or_too_weakly_bound_for_a_rate_in": ["RPBE"]}, "in_rev-vdW-DF2": {"bonded": "C to 1 Si", "bonds_to_the_slab_Å": {"C1–Si(s)": [2.08]}, "own_bonds_Å": {"C1–C4": 1.42, "C4–C5": 1.48, "C4–O9": 1.31}, "bader_charge_e": -0.04, "bader_charges_e": {"C1": -0.42, "C4": 0.65, "C5": 0.0, "O9": -1.1}, "work_function_eV": {"clean": 4.84, "with_it": 4.2}, "largest_move_of_a_slab_atom_Å": 0.16, "wavenumbers_cm-1": "51 69 106 118 137 153 301 413 487 529 641 756 843 909 984 999 1036 1191 1328 1351 1380 1416 1434 1475 2785 2817 3003 3011 3066 3093", "poses_and_their_eV_above_it_on_the_structures_mesh": [["C to 1 Si", 0.0], ["C to 1 Si; C to 1 Rh; O to 1 Si", 0.06], ["C to 1 Si; C to 1 Rh; O to 1 Si", 0.13], ["C to 1 Si; C to 1 Rh; O to 1 Si", 0.19]], "structure_Å": "C1 0.00 0.00 2.22; H2 -0.04 1.08 2.37; H3 -0.87 -0.53 2.63; C4 1.25 -0.61 2.49; C5 1.39 -2.02 2.92; H6 1.43 -2.63 1.98; H7 0.54 -2.36 3.52; H8 2.34 -2.18 3.44; O9 2.38 -0.01 2.20; H10 2.24 0.74 1.53; Si(s) -0.23 0.00 0.15"}, "run_times": ["a search for a fragment's poses with the learned potential PET-MAD (106 atoms): 700 s on 16 vCPUs (Intel Xeon).", "relaxations with a learned potential, and not DFT (106 atoms): 28 s on one shared H100.", "rev-vdW-DF2 relaxation of a slab, 6 runs (96 to 106 atoms): 34 to 160 s each on 16 vCPUs (AMD EPYC).", "rev-vdW-DF2 single point on a slab, with a search for lower electronic states, 4 runs (96 to 106 atoms): 30 to 491 s each on 16 vCPUs (AMD EPYC, Intel Xeon).", "r²SCAN+rVV10 single point on a slab, with a search for lower electronic states, 2 runs (96 to 106 atoms): 138 to 147 s each on 16 vCPUs (AMD EPYC).", "optB88-vdW single point on a slab, with a search for lower electronic states, 2 runs (96 to 106 atoms): 26 to 43 s each on 16 vCPUs (AMD EPYC).", "RPBE single point on a slab, with a search for lower electronic states, 2 runs (96 to 106 atoms): 19 to 66 s each on 16 vCPUs (AMD EPYC, Intel Xeon).", "rev-vdW-DF2 force constants of an adsorbate by finite differences in the DFT code, 2 runs (106 atoms): 578 to 1,384 s each on 16 vCPUs (AMD EPYC)."]}